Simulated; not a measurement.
{"formula": "KCa4(BO3)3", "space_group": "Ama2", "property": "infrared spectrum", "method": {"name": "r²SCAN, from the harmonic vibrations at Γ and the Born charges", "program": "dft", "known_error": "In our tests of r²SCAN on 200 measured infrared and Raman lines of 41 crystals, half of the frequencies were within 1.6% and nine in ten within 7%, soft ones worst, but no intensity was compared with a measurement."}, "notes": ["By symmetry, the optical modes are 21A2, seen in Raman spectra alone; and 26A1 + 23B1 + 29B2, seen in both Raman and infrared spectra.", "Only a few kinds of bond are examined in naming a mode's motion, so it may also stretch others.", "The lines are at their harmonic, transverse frequencies. Stability away from Γ wasn't calculated. Intensities are areas, averaged over directions and for a mole of the formula as it's written. A relative one has the largest as 100, and is null where symmetry forbids the line. Brackets give the direction of the field that is absorbed. Only the main shares of the kinetic energy are given.", "The remaining notes are on the crystal's structure and ground state.", "The gap in r²SCAN is typically 20 to 30% too narrow, by our tests."], "values": {"infrared_active_lines": 78, "strongest_line_cm-1": 1275, "its_intensity_km_per_mol": 2677, "total_intensity_km_per_mol": 12023, "highest_polar_longitudinal_frequency_cm-1": 1376, "lines": [{"frequency_cm-1": 58, "symmetry": "B1 (∥ a)", "relative_intensity": 8, "raman_active": true, "kinetic_energy": "Ca 54%, O 45%"}, {"frequency_cm-1": 85, "symmetry": "B2 (∥ b)", "relative_intensity": 0, "raman_active": true, "kinetic_energy": "K 56%, O 26%"}, {"frequency_cm-1": 100, "symmetry": "A1 (∥ c)", "relative_intensity": 0, "raman_active": true, "kinetic_energy": "K 55%, O 27%"}, {"frequency_cm-1": 106, "symmetry": "B1 (∥ a)", "relative_intensity": 0, "raman_active": true, "kinetic_energy": "Ca 72%, O 24%"}, {"frequency_cm-1": 118, "symmetry": "B2 (∥ b)", "relative_intensity": 0, "raman_active": true, "kinetic_energy": "Ca 76%, O 18%"}, {"frequency_cm-1": 119, "symmetry": "A2", "relative_intensity": null, "raman_active": true, "kinetic_energy": "Ca 56%, O 37%"}, {"frequency_cm-1": 119, "symmetry": "A1 (∥ c)", "relative_intensity": 0, "raman_active": true, "kinetic_energy": "K 54%, Ca 22%, O 21%"}, {"frequency_cm-1": 127, "symmetry": "B1 (∥ a)", "relative_intensity": 0, "raman_active": true, "kinetic_energy": "O 43%, K 31%, Ca 25%"}, {"frequency_cm-1": 132, "symmetry": "B2 (∥ b)", "relative_intensity": 0, "raman_active": true, "kinetic_energy": "K 50%, Ca 29%, O 17%"}, {"frequency_cm-1": 144, "symmetry": "A2", "relative_intensity": null, "raman_active": true, "kinetic_energy": "O 72%, K 16%"}, {"frequency_cm-1": 147, "symmetry": "A2", "relative_intensity": null, "raman_active": true, "kinetic_energy": "K 67%, Ca 20%"}, {"frequency_cm-1": 148, "symmetry": "B1 (∥ a)", "relative_intensity": 0, "raman_active": true, "kinetic_energy": "K 45%, O 38%"}, {"frequency_cm-1": 149, "symmetry": "B2 (∥ b)", "relative_intensity": 2, "raman_active": true, "kinetic_energy": "Ca 45%, O 38%"}, {"frequency_cm-1": 168, "symmetry": "A2", "relative_intensity": null, "raman_active": true, "kinetic_energy": "O 89%", "motion": "turns BO₃ groups"}, {"frequency_cm-1": 170, "symmetry": "A1 (∥ c)", "relative_intensity": 0, "raman_active": true, "kinetic_energy": "O 47%, K 37%"}, {"frequency_cm-1": 182, "symmetry": "B2 (∥ b)", "relative_intensity": 6, "raman_active": true, "kinetic_energy": "O 57%, K 18%, Ca 18%"}, {"frequency_cm-1": 184, "symmetry": "A1 (∥ c)", "relative_intensity": 0, "raman_active": true, "kinetic_energy": "Ca 74%, O 21%"}, {"frequency_cm-1": 189, "symmetry": "B1 (∥ a)", "relative_intensity": 2, "raman_active": true, "kinetic_energy": "Ca 65%, O 33%"}, {"frequency_cm-1": 192, "symmetry": "B2 (∥ b)", "relative_intensity": 4, "raman_active": true, "kinetic_energy": "Ca 40%, O 38%, K 17%"}, {"frequency_cm-1": 194, "symmetry": "A1 (∥ c)", "relative_intensity": 1, "raman_active": true, "kinetic_energy": "O 50%, Ca 39%"}, {"frequency_cm-1": 195, "symmetry": "A2", "relative_intensity": null, "raman_active": true, "kinetic_energy": "Ca 82%"}, {"frequency_cm-1": 196, "symmetry": "B2 (∥ b)", "relative_intensity": 3, "raman_active": true, "kinetic_energy": "O 67%, Ca 18%"}, {"frequency_cm-1": 200, "symmetry": "B1 (∥ a)", "relative_intensity": 6, "raman_active": true, "kinetic_energy": "O 79%", "motion": "turns BO₃ groups"}, {"frequency_cm-1": 201, "symmetry": "A2", "relative_intensity": null, "raman_active": true, "kinetic_energy": "Ca 62%, O 28%"}, {"frequency_cm-1": 202, "symmetry": "A1 (∥ c)", "relative_intensity": 1, "raman_active": true, "kinetic_energy": "Ca 79%"}, {"frequency_cm-1": 207, "symmetry": "A1 (∥ c)", "relative_intensity": 0, "raman_active": true, "kinetic_energy": "O 67%, Ca 17%"}, {"frequency_cm-1": 213, "symmetry": "B2 (∥ b)", "relative_intensity": 3, "raman_active": true, "kinetic_energy": "O 54%, Ca 42%"}, {"frequency_cm-1": 215, "symmetry": "A2", "relative_intensity": null, "raman_active": true, "kinetic_energy": "Ca 86%"}, {"frequency_cm-1": 222, "symmetry": "B2 (∥ b)", "relative_intensity": 2, "raman_active": true, "kinetic_energy": "O 49%, Ca 35%"}, {"frequency_cm-1": 225, "symmetry": "A1 (∥ c)", "relative_intensity": 2, "raman_active": true, "kinetic_energy": "O 45%, Ca 37%"}, {"frequency_cm-1": 227, "symmetry": "B1 (∥ a)", "relative_intensity": 8, "raman_active": true, "kinetic_energy": "O 51%, Ca 45%"}, {"frequency_cm-1": 237, "symmetry": "B1 (∥ a)", "relative_intensity": 0, "raman_active": true, "kinetic_energy": "O 83%"}, {"frequency_cm-1": 237, "symmetry": "A1 (∥ c)", "relative_intensity": 4, "raman_active": true, "kinetic_energy": "O 56%, Ca 33%"}, {"frequency_cm-1": 239, "symmetry": "A2", "relative_intensity": null, "raman_active": true, "kinetic_energy": "O 53%, Ca 40%"}, {"frequency_cm-1": 240, "symmetry": "A1 (∥ c)", "relative_intensity": 0, "raman_active": true, "kinetic_energy": "Ca 74%, O 21%"}, {"frequency_cm-1": 241, "symmetry": "B2 (∥ b)", "relative_intensity": 0, "raman_active": true, "kinetic_energy": "O 58%, Ca 31%"}, {"frequency_cm-1": 245, "symmetry": "B2 (∥ b)", "relative_intensity": 4, "raman_active": true, "kinetic_energy": "O 53%, Ca 32%"}, {"frequency_cm-1": 252, "symmetry": "B1 (∥ a)", "relative_intensity": 2, "raman_active": true, "kinetic_energy": "O 80%", "motion": "shifts BO₃ groups"}, {"frequency_cm-1": 252, "symmetry": "A2", "relative_intensity": null, "raman_active": true, "kinetic_energy": "O 62%, Ca 37%", "motion": "turns BO₃ groups"}, {"frequency_cm-1": 256, "symmetry": "A1 (∥ c)", "relative_intensity": 6, "raman_active": true, "kinetic_energy": "Ca 49%, O 39%"}, {"frequency_cm-1": 258, "symmetry": "B2 (∥ b)", "relative_intensity": 19, "raman_active": true, "kinetic_energy": "O 57%, Ca 34%"}, {"frequency_cm-1": 261, "symmetry": "A2", "relative_intensity": null, "raman_active": true, "kinetic_energy": "O 76%, Ca 19%"}, {"frequency_cm-1": 265, "symmetry": "B1 (∥ a)", "relative_intensity": 9, "raman_active": true, "kinetic_energy": "O 56%, Ca 37%"}, {"frequency_cm-1": 269, "symmetry": "B2 (∥ b)", "relative_intensity": 0, "raman_active": true, "kinetic_energy": "O 54%, Ca 43%"}, {"frequency_cm-1": 272, "symmetry": "B1 (∥ a)", "relative_intensity": 6, "raman_active": true, "kinetic_energy": "Ca 58%, O 37%"}, {"frequency_cm-1": 274, "symmetry": "A1 (∥ c)", "relative_intensity": 2, "raman_active": true, "kinetic_energy": "O 71%, Ca 18%", "motion": "shifts BO₃ groups"}, {"frequency_cm-1": 282, "symmetry": "B1 (∥ a)", "relative_intensity": 5, "raman_active": true, "kinetic_energy": "Ca 61%, O 36%"}, {"frequency_cm-1": 289, "symmetry": "B1 (∥ a)", "relative_intensity": 0, "raman_active": true, "kinetic_energy": "O 62%, Ca 34%"}, {"frequency_cm-1": 295, "symmetry": "B2 (∥ b)", "relative_intensity": 5, "raman_active": true, "kinetic_energy": "O 82%", "motion": "turns BO₃ groups"}, {"frequency_cm-1": 298, "symmetry": "B1 (∥ a)", "relative_intensity": 0, "raman_active": true, "kinetic_energy": "O 71%, Ca 29%", "motion": "turns BO₃ groups"}, {"frequency_cm-1": 298, "symmetry": "A2", "relative_intensity": null, "raman_active": true, "kinetic_energy": "O 83%", "motion": "turns BO₃ groups"}, {"frequency_cm-1": 303, "symmetry": "A1 (∥ c)", "relative_intensity": 29, "raman_active": true, "kinetic_energy": "O 48%, Ca 46%"}, {"frequency_cm-1": 303, "symmetry": "B2 (∥ b)", "relative_intensity": 0, "raman_active": true, "kinetic_energy": "O 47%, Ca 44%"}, {"frequency_cm-1": 310, "symmetry": "A2", "relative_intensity": null, "raman_active": true, "kinetic_energy": "O 49%, Ca 45%"}, {"frequency_cm-1": 315, "symmetry": "A1 (∥ c)", "relative_intensity": 6, "raman_active": true, "kinetic_energy": "O 82%"}, {"frequency_cm-1": 320, "symmetry": "A2", "relative_intensity": null, "raman_active": true, "kinetic_energy": "O 88%", "motion": "turns BO₃ groups"}, {"frequency_cm-1": 323, "symmetry": "B2 (∥ b)", "relative_intensity": 0, "raman_active": true, "kinetic_energy": "Ca 58%, O 34%"}, {"frequency_cm-1": 334, "symmetry": "A1 (∥ c)", "relative_intensity": 4, "raman_active": true, "kinetic_energy": "O 59%, Ca 31%", "motion": "shifts BO₃ groups"}, {"frequency_cm-1": 335, "symmetry": "B1 (∥ a)", "relative_intensity": 0, "raman_active": true, "kinetic_energy": "O 93%", "motion": "turns BO₃ groups"}, {"frequency_cm-1": 338, "symmetry": "B2 (∥ b)", "relative_intensity": 0, "raman_active": true, "kinetic_energy": "O 67%, Ca 26%"}, {"frequency_cm-1": 350, "symmetry": "B1 (∥ a)", "relative_intensity": 7, "raman_active": true, "kinetic_energy": "O 65%, Ca 32%"}, {"frequency_cm-1": 351, "symmetry": "B2 (∥ b)", "relative_intensity": 0, "raman_active": true, "kinetic_energy": "Ca 55%, O 36%"}, {"frequency_cm-1": 367, "symmetry": "A2", "relative_intensity": null, "raman_active": true, "kinetic_energy": "O 71%, Ca 17%"}, {"frequency_cm-1": 572, "symmetry": "A2", "relative_intensity": null, "raman_active": true, "kinetic_energy": "O 91%", "motion": "bends BO₃ groups"}, {"frequency_cm-1": 574, "symmetry": "B1 (∥ a)", "relative_intensity": 0, "raman_active": true, "kinetic_energy": "O 90%", "motion": "bends BO₃ groups"}, {"frequency_cm-1": 594, "symmetry": "A1 (∥ c)", "relative_intensity": 1, "raman_active": true, "kinetic_energy": "O 91%", "motion": "bends BO₃ groups"}, {"frequency_cm-1": 597, "symmetry": "B1 (∥ a)", "relative_intensity": 0, "raman_active": true, "kinetic_energy": "O 92%", "motion": "bends BO₃ groups"}, {"frequency_cm-1": 598, "symmetry": "B2 (∥ b)", "relative_intensity": 0, "raman_active": true, "kinetic_energy": "O 91%", "motion": "bends BO₃ groups"}, {"frequency_cm-1": 607, "symmetry": "A2", "relative_intensity": null, "raman_active": true, "kinetic_energy": "O 93%", "motion": "bends BO₃ groups"}, {"frequency_cm-1": 616, "symmetry": "B2 (∥ b)", "relative_intensity": 0, "raman_active": true, "kinetic_energy": "O 92%", "motion": "bends BO₃ groups"}, {"frequency_cm-1": 619, "symmetry": "A1 (∥ c)", "relative_intensity": 0, "raman_active": true, "kinetic_energy": "O 92%", "motion": "bends BO₃ groups"}, {"frequency_cm-1": 622, "symmetry": "A2", "relative_intensity": null, "raman_active": true, "kinetic_energy": "O 92%", "motion": "bends BO₃ groups"}, {"frequency_cm-1": 631, "symmetry": "B2 (∥ b)", "relative_intensity": 0, "raman_active": true, "kinetic_energy": "O 91%", "motion": "bends BO₃ groups"}, {"frequency_cm-1": 632, "symmetry": "A1 (∥ c)", "relative_intensity": 1, "raman_active": true, "kinetic_energy": "O 92%", "motion": "bends BO₃ groups"}, {"frequency_cm-1": 635, "symmetry": "B1 (∥ a)", "relative_intensity": 0, "raman_active": true, "kinetic_energy": "O 92%", "motion": "bends BO₃ groups"}, {"frequency_cm-1": 728, "symmetry": "A1 (∥ c)", "relative_intensity": 2, "raman_active": true, "kinetic_energy": "B 80%, O 19%", "motion": "bends BO₃ groups"}, {"frequency_cm-1": 728, "symmetry": "B2 (∥ b)", "relative_intensity": 9, "raman_active": true, "kinetic_energy": "B 81%, O 19%", "motion": "bends BO₃ groups"}, {"frequency_cm-1": 760, "symmetry": "B2 (∥ b)", "relative_intensity": 0, "raman_active": true, "kinetic_energy": "B 78%, O 22%", "motion": "bends BO₃ groups"}, {"frequency_cm-1": 760, "symmetry": "A1 (∥ c)", "relative_intensity": 2, "raman_active": true, "kinetic_energy": "B 78%, O 22%", "motion": "bends BO₃ groups"}, {"frequency_cm-1": 771, "symmetry": "B1 (∥ a)", "relative_intensity": 4, "raman_active": true, "kinetic_energy": "B 82%, O 17%", "motion": "bends BO₃ groups"}, {"frequency_cm-1": 779, "symmetry": "B2 (∥ b)", "relative_intensity": 0, "raman_active": true, "kinetic_energy": "B 80%, O 20%", "motion": "bends BO₃ groups"}, {"frequency_cm-1": 910, "symmetry": "A1 (∥ c)", "relative_intensity": 0, "raman_active": true, "kinetic_energy": "O 99%", "motion": "stretches B–O symmetrically"}, {"frequency_cm-1": 913, "symmetry": "B2 (∥ b)", "relative_intensity": 0, "raman_active": true, "kinetic_energy": "O 99%", "motion": "stretches B–O symmetrically"}, {"frequency_cm-1": 926, "symmetry": "A1 (∥ c)", "relative_intensity": 0, "raman_active": true, "kinetic_energy": "O 99%", "motion": "stretches B–O symmetrically"}, {"frequency_cm-1": 932, "symmetry": "B2 (∥ b)", "relative_intensity": 0, "raman_active": true, "kinetic_energy": "O 99%", "motion": "stretches B–O symmetrically"}, {"frequency_cm-1": 933, "symmetry": "A2", "relative_intensity": null, "raman_active": true, "kinetic_energy": "O 99%", "motion": "stretches B–O symmetrically"}, {"frequency_cm-1": 937, "symmetry": "A1 (∥ c)", "relative_intensity": 0, "raman_active": true, "kinetic_energy": "O 100%", "motion": "stretches B–O symmetrically"}, {"frequency_cm-1": 1170, "symmetry": "B1 (∥ a)", "relative_intensity": 46, "raman_active": true, "kinetic_energy": "B 75%, O 25%", "motion": "stretches B–O antisymmetrically"}, {"frequency_cm-1": 1174, "symmetry": "A2", "relative_intensity": null, "raman_active": true, "kinetic_energy": "B 76%, O 24%", "motion": "stretches B–O antisymmetrically"}, {"frequency_cm-1": 1223, "symmetry": "B1 (∥ a)", "relative_intensity": 41, "raman_active": true, "kinetic_energy": "B 75%, O 25%", "motion": "stretches B–O antisymmetrically"}, {"frequency_cm-1": 1246, "symmetry": "B1 (∥ a)", "relative_intensity": 0, "raman_active": true, "kinetic_energy": "B 74%, O 26%", "motion": "stretches B–O antisymmetrically"}, {"frequency_cm-1": 1250, "symmetry": "B2 (∥ b)", "relative_intensity": 34, "raman_active": true, "kinetic_energy": "B 74%, O 26%", "motion": "stretches B–O antisymmetrically"}, {"frequency_cm-1": 1275, "symmetry": "A1 (∥ c)", "relative_intensity": 100, "raman_active": true, "kinetic_energy": "B 73%, O 26%", "motion": "stretches B–O antisymmetrically"}, {"frequency_cm-1": 1282, "symmetry": "B2 (∥ b)", "relative_intensity": 19, "raman_active": true, "kinetic_energy": "B 73%, O 27%", "motion": "stretches B–O antisymmetrically"}, {"frequency_cm-1": 1285, "symmetry": "A2", "relative_intensity": null, "raman_active": true, "kinetic_energy": "B 73%, O 27%", "motion": "stretches B–O antisymmetrically"}, {"frequency_cm-1": 1286, "symmetry": "A1 (∥ c)", "relative_intensity": 4, "raman_active": true, "kinetic_energy": "B 73%, O 26%", "motion": "stretches B–O antisymmetrically"}, {"frequency_cm-1": 1294, "symmetry": "A2", "relative_intensity": null, "raman_active": true, "kinetic_energy": "B 71%, O 28%", "motion": "stretches B–O antisymmetrically"}, {"frequency_cm-1": 1307, "symmetry": "B2 (∥ b)", "relative_intensity": 15, "raman_active": true, "kinetic_energy": "B 74%, O 26%", "motion": "stretches B–O antisymmetrically"}, {"frequency_cm-1": 1313, "symmetry": "A1 (∥ c)", "relative_intensity": 4, "raman_active": true, "kinetic_energy": "B 74%, O 26%", "motion": "stretches B–O antisymmetrically"}]}, "structure": {"cell": {"a": 10.602, "b": 11.477, "c": 6.508}, "sites": [["K", "4b", 0.25, 0.0812, 0.0005], ["Ca", "4a", 0, 0, 0.469], ["Ca", "4b", 0.25, 0.3468, 0.2413], ["Ca", "8c", 0.0288, 0.2866, 0.6102], ["B", "4a", 0, 0, 0.8963], ["B", "4b", 0.25, 0.1211, 0.4438], ["B", "4b", 0.25, 0.3267, 0.8184], ["O", "4a", 0, 0, 0.1063], ["O", "4b", 0.25, 0.0342, 0.586], ["O", "4b", 0.25, 0.3523, 0.6134], ["O", "8c", 0.0264, 0.3983, 0.2909], ["O", "8c", 0.1376, 0.1657, 0.3636], ["O", "8c", 0.1379, 0.3087, 0.924]], "relaxed_in": "r²SCAN", "starting_structure": "a measured one from the Crystallography Open Database"}, "ground_state": {"method": "r²SCAN", "program": "dft", "energy_above_hull_meV_per_atom": 0, "magnetic_order": "none"}, "notes_on_the_results": {"notes": ["The Born charges, as means over directions and each element's atoms, are 1.18 for K, 2.44 for Ca, 1.96 for B and −1.87 for O. A line's dipole needn't follow from the mean Born charges, since their principal values run from 0.47 to 2.77 for B and from −2.73 to −1.11 for O."]}, "run_times": {"this_property": ["r²SCAN DFPT Γ-point phonons, permittivity and Born charges with their ground state (34 atoms, 24 k-points, further k-points of its own for the field's response): 1.7 min on 16 vCPUs (AMD EPYC)."]}}